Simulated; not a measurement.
{"formula": "Na3Np2VN6", "space_group": "C2/m", "property": "relaxed structure and formation energy", "method": {"name": "r²SCAN", "program": "dft", "known_error": "On compounds of Pa to Cm in our tests, with or without rVV10, it missed over 50 measured formation enthalpies by 0.07 to 0.08 eV per atom and 147 volumes by 2.2% on average. Its competing phases and elements may have used any of our builds."}, "notes": ["A learned potential took the relaxation's first steps, and DFT finished it. No distortion of lower symmetry was looked for, except any that an order of spins or orbitals brings, so the crystal may be unstable against one.", "The values with spin–orbit coupling rest on a further run, with no atom moved and the spins started along c. All the others leave it out. With Pa to Cm we haven't tested the coupling's effect on the formation energy against measurement, and it can differ much between functionals and between programs.", "In our tests the cohesive energies of 22 transition metals missed by 0.4 eV per atom on average, and a compound carries its elements' errors in proportion.", "In our tests the cohesive energies of Th to Cm missed by up to 1 eV per atom.", "A label such as Na1 counts that element's sites, in the structure's order.", "The formation energy is relative to bcc Na, α-Np, bcc V and N₂ molecules.", "Our list of phases has no other structure of this formula, so none was compared.", "A partly filled 5f shell has several states in r²SCAN, and a calculation can end in one that is up to 0.1 eV per atom above the lowest, with another gap and another ranking of the magnetic orders. In our tests, r²SCAN's volumes for metals with moments on uranium, plutonium or americium ran from 6% too small to 15% too large.", "The moments on neptunium are the spins alone, without the orbital moment, which opposes the spin and is usually as large or larger. The real moments on neptunium, and their order, may be quite different, and in many such metals they vanish.", "Neptunium has no stable isotope, so this crystal is radioactive.", "Its two gaps alone don't show whether spin–orbit coupling has inverted the bands.", "r²SCAN can choose the wrong magnetic order, or give one to a crystal that really has none."], "caution": "Some of these results are doubtful; see the notes after them.", "structure": {"cell": {"a": 5.699, "b": 9.882, "c": 5.912, "beta": 108.52}, "sites": [["Na", "2a", 0, 0, 0], ["Na", "4g", 0, 0.3406, 0], ["Np", "4h", 0, 0.1668, 0.5], ["V", "2d", 0, 0.5, 0.5], ["N", "4i", 0.2339, 0, 0.6873], ["N", "8j", 0.226, 0.3361, 0.6874]], "relaxed_in": "r²SCAN", "before_relaxation": {"source": "a calculated one from the Alexandria database", "space_group": "C2/m", "cell": {"a": 5.696, "b": 9.88, "c": 5.963, "beta": 108.3}, "sites": [["Na", "2a", 0, 0, 0], ["Na", "4g", 0, 0.3414, 0], ["Np", "4h", 0, 0.1668, 0.5], ["V", "2d", 0, 0.5, 0.5], ["N", "4i", 0.2363, 0, 0.6856], ["N", "8j", 0.2239, 0.3378, 0.686]]}}, "values": {"formation_energy_eV_per_atom": -0.981, "energy_above_hull_meV_per_atom": 95, "cohesive_energy_eV_per_atom": 4.76, "band_gap_eV": 0.09, "gap_is_direct": false, "least_direct_gap_eV": 0.35, "density_g_per_cm3": 7.13, "volume_Å3_per_atom": 13.15, "magnetic_order": "ferromagnetic", "kind_of_order_is_decided_in_this_method": false, "net_moment_μB_per_formula_unit": 4.0, "formation_energy_with_spin_orbit_eV_per_atom": -1.024, "band_gap_with_spin_orbit_eV": 0.16, "dimensions_of_bonding": 3, "is_polar": false, "nearest_neighbours_Å": {"V–N": 2.14, "Np–N": 2.18, "Na–N": 2.53}, "neighbours": {"Na1": "6 N (4 at 2.58 and 2 at 2.60 Å) [NaN₆ octahedron, angles 78 to 102°]", "Na2": "6 N (2 at 2.53, 2 at 2.57 and 2 at 2.66 Å) [NaN₆ octahedron, angles 79 to 103°]", "Np": "6 N (2 at 2.18 and 4 at 2.19 Å), 3 Np (2 at 3.29 and 1 at 3.30 Å) and 3 V at 3.29 Å [NpN₆ octahedron, angles 80 to 99°]", "V": "6 N (2 at 2.14 and 4 at 2.15 Å) and 6 Np at 3.29 Å [VN₆ octahedron, angles 82 to 98°]", "N1": "1 V at 2.14 Å, 2 Np at 2.19 Å and 3 Na (2 at 2.53 and 1 at 2.60 Å)", "N2": "1 V at 2.15 Å, 2 Np at 2.18 and 2.19 Å and 3 Na (1 at 2.57, 1 at 2.58 and 1 at 2.66 Å)"}, "shortest_distances_of_other_pairs_Å": {"Na–Na": 3.15, "Na–V": 3.35, "Na–Np": 3.38}, "lowest_mixture_of_other_formulas": [{"formula": "NaNpN2", "space_group": "C2/m", "share_of_atoms": 0.667, "formation_energy_eV_per_atom": -1.157, "structure_is_from": "OQMD"}, {"formula": "NaVN2", "space_group": "Pna2_1", "share_of_atoms": 0.333, "formation_energy_eV_per_atom": -0.915, "structure_is_from": "our own calculations"}], "energy_above_that_mixture_meV_per_atom": 95}, "notes_on_the_results": {"notes": ["The hull is built from a list of measured and predicted phases of these elements, in the same method. Most of those were relaxed by a learned potential and then loosely by DFT, which in a few left the potential's cell as it was. Where a further search of such a phase's structure and magnetic order ended lower and lowers the hull, that result counts.", "Through its 6 N, each Na shares edges with 6 Na, 4 Np and 2 V, and corners with 4 Np and 2 V. Through its 6 N, Np shares edges with 6 Na, 3 Np and 3 V, and corners with 6 Na. Through its 6 N, V shares edges with 6 Na and 6 Np, and corners with 6 Na.", "The magnetic order is undecided, since the lowest states are too close to rank with confidence.", "The gap depends on the order: in r²SCAN and on the same k-points, another state, with opposed spins and no net moment, has a gap of 0.44 eV.", "The band gap is indirect, from a point near k = (0.31, 0, 0.12) to Γ. Both edges of the gap belong to the majority spin. The least direct gap within one spin lies at a point near k = (0.02, 0.38, −0.06). r²SCAN puts the filled 5f levels of neptunium too high and the empty ones too low, so the real gap may be much wider than r²SCAN's. Here k is in the reciprocal axes of the conventional cell."]}, "run_times": {"relaxation_and_ground_state": ["The learned potential PET-OMat, first guess at the structure, which DFT may not use (12 atoms): 11 s on 4 vCPUs (AMD EPYC).", "r²SCAN single point, 2 runs (12 atoms): 52 s (6×6×6 k-mesh, light settings) and 56 s (4×4×4 k-mesh, spin-polarised) on 4 vCPUs (Intel Xeon).", "r²SCAN single point, 35 runs (spin-polarised): from 16 s (12 atoms, 216 k-points, light settings) to 8.1 min (48 atoms, 54 k-points, light settings) on 16 vCPUs, summing to 48 min.", "r²SCAN relaxation, 4 runs (spin-polarised): from 2.2 min (12 atoms, 5×5×5 k-mesh, 6 steps) to 9.1 min (24 atoms, 60 k-points, 16 steps) on 16 vCPUs (Intel Xeon), summing to 22 min.", "r²SCAN single point with band energies, 3 runs (12 atoms, spin-polarised): from 36 s (192 k-points, bands at 19 k-points) to 4.1 min (720 k-points, bands at 429 k-points) on 16 vCPUs (Intel Xeon), summing to 6.6 min.", "r²SCAN+SOC single point with band energies, 2 runs (12 atoms, 192 k-points): 5.7 min (bands at 19 k-points) and 6.2 min (with a search for the band edges over many further k-points) on 16 vCPUs (Intel Xeon).", "Together these used 24 vCPU-hours."]}}